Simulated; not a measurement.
{"what": "the Si 2p and O 1s XPS lines at a defect", "defect": "a vacancy of O", "place": "5.7 Å into the amorphous SiO₂ from interface 1, amorphous InGaZnO₄ under amorphous SiO₂", "stack": "amorphous SiO₂ on amorphous InGaZnO₄ (model 2)", "series": ["XPS lines: the O vacancy in a stack of amorphous SiO₂ on amorphous InGaZnO₄ (model 2), by its depth at interface 1, amorphous InGaZnO₄ under amorphous SiO₂"], "model": "The clean cell has 245 atoms and is 11.0 × 11.0 Å in the plane. It repeats 14 Å of amorphous InGaZnO₄ and 13 Å of amorphous SiO₂, with no vacuum. The periodic stack has 14 Å of amorphous InGaZnO₄ and 13 Å of amorphous SiO₂, with two abrupt interfaces and no hydrogen. Both glasses were melted and quenched together, with walls to keep their cations from mixing, on the learned potential NEP89, and then annealed on the learned potential PET-MAD, while a restraint kept the layers from polarising along the normal. This one was chosen from 8 that r²SCAN relaxed, by their energies, gaps, built-in fields and odd coordinations. r²SCAN aged it by keeping whichever of 280 local disturbances lowered it, and relaxed its atoms and its period at a fixed area. It is one model of many possible local structures.", "method": "XPS binding energies by ΔSCF in VASP 6.6.1, with plane waves to 420 eV and PAW potentials, in the screened hybrid HSE06, the meta-GGA r²SCAN and the GGA PBEsol, each self-consistent. A binding energy is the total energy with one core electron taken from one atom, less the ground state's, with the atoms held. The valence electrons relax about the hole. The hole is spherical and has no spin, and the other core electrons are frozen, so there are no multiplets, spin–orbit splittings, satellites or widths. The structures were relaxed beforehand in our DFT code's HSE06. The runs have the one k-point (¼, ¼, ¼). The electron leaves the cell, and the hole's periodic images are removed by this study's own solution of Komsa and Pasquarello's model, with the layers' calculated optical permittivities. That leaves a lone hole at its nearest interface, with the thick layer on each side going on for ever, and with any layer of under 8.5 Å between them as it is. No layer has free carriers. The defect has the lowest form that a search found near its site, from starts that were built by rule or proposed by learned potentials. It's named as it was built, and its bonds show what it became. Only a few of the added and near atoms have a hole. Most near ones were picked for a bond to an added atom or for the largest change of their potential in our DFT code, so they aren't typical. Each charge has the spin that a search for lower electronic states found in our DFT code, and keeps it with the hole. Of the charges that stayed at the defect, those given are up to three that HSE06 has lowest as the Fermi level crosses the upper half of the gap of amorphous InGaZnO₄, with the one at its top, and the neutral one of a bare O vacancy. None under −4 was tried, and those over +4 only for some impurities and added protons. The defect's own images are removed by that model too, with static permittivities, and its cell is lined up with the clean stack at the far atoms. The PAW files are Ga_d, In_d, O, Si_GW and Zn. VASP's warning from BRMIX comes once, as a charged cell's run starts from neutral atoms' densities, and is harmless there. Where mixing didn't settle, a run went on by direct minimisation, and any error from FEXCP is that first try's.", "known_errors": "Against measurements, this study's HSE06 values (r²SCAN's at metals) were off on average by 0.32 eV (28.4%) in 55 shifts of atoms at interfaces or defects (with the right sign in 50 of the 51 of 0.3 eV or more), 0.33 eV (12.1%) in 16 shifts between layers (with the right sign in 16 of the 16 of 0.3 eV or more) and 0.42 eV (42% of a typical shift of 1 eV) in 38 lines counted from another element's or from a metal's Fermi level. Our marks are 25% with nine right signs in ten for each of the first two groups, and 0.5 eV for the third. By those, the first misses. Without GeO₂'s values, whose miss led us to change Ge's PAW file, the first group was 0.29 eV (26.6%) off, and the first misses. 49 more measured values have no calculated one. A measured peak's assignment to a bonding is itself often inferred, and some were measured on another shell, as Ga's and Ge's 3d. Of the shifts in the first two groups, Si's 36 were 0.20 eV (10.8%) off; O's 12 were 0.50 eV (32.1%) off. As a test of the frozen core, HSE06's shifts between gas molecules were set against all-electron ΔSCF in PySCF: Si 2p was, on average over 5 shifts, 0.26 eV (12%) too large; O 1s was, on average over 15 shifts, 0.02 eV (1%) off. In r²SCAN, a cell of twice the area moved six shifts in three clean stacks by up to 0.04 eV (4% of a shift of 1 eV), and a 4 × 4 mesh of k-points by up to 0.01. A shift between two layers includes this model's interface dipole. Its error can only be judged from the band offsets, which have the functional's own error too. In our DFT code's HSE06 its barrier for holes from amorphous InGaZnO₄ into amorphous SiO₂, as a mean over its interfaces, is 0.48 eV (30%) under one laboratory's measurement. Over this study's defects the size checks average 0.02, 0.03 and 0.07 eV at charges 0, ±1 and ±2 (about 9, 3 and 6% of the initial-state changes), though far-reaching forms have none. At ±3 and ±4, where few have one, the correction for the defect's images averages 0.4 eV (25%). No higher charge has one, so those are the least sure. ", "notes": ["With the defect in charge +2, O91 lies 1.5 Å from its own site in the clean stack.", "A hole and its periodic images can pull an empty level under the filled ones, and the lowest state then has electrons in that level, which sudden photoemission need not put there. Where that happened or was likely, or the run didn't settle, the value is instead that of the state which direct minimisation reaches from the ground state's orbitals, with no empty bands, of which VASP warns. That is so in PBEsol for Si152 in charge +2."], "conventions": "A shift is positive where the binding energy is higher, and counts from a layer's mean line in the clean stack: Si 2p from that of the amorphous SiO₂ and O 1s from that of the amorphous InGaZnO₄. A mean line is that of the layer's regular inner atoms, with their mean initial state and the mean screening of up to three of them. A shift's initial-state part is that of the core's Kohn–Sham level in the ground state, and its final-state part is the rest, which comes from how the hole is screened. Each binding energy is calculated as a difference from the same line in a gas, and put on an absolute scale by the measured Si 2p at 107.3 eV in SiH₄ (as given in Ozaki, arXiv:1607.05544, 2016) and O 1s at 539.9 eV in H₂O (as given in Huang, J. Chem. Theory Comput., 20, 7990, 2024). A shift uses no measured value. The valence edge of amorphous InGaZnO₄ is its bulk's, at the layer's middle in the clean stack, in each functional's own bands, and a crystal's includes spin–orbit coupling. Its distance from this cell's last filled level is our DFT code's, with r²SCAN's for PBEsol. A measurement from the Fermi level is higher by that level's height over the edge. An IAO charge is an atom's charge in our DFT code's intrinsic atomic orbitals, in HSE06, without the hole. Atoms keep their numbers in the clean stack. A depth counts from the plane that divides two layers, which an interface's own atoms can lie on either side of. Interface 1 is amorphous InGaZnO₄ under amorphous SiO₂. Interface 2 is amorphous InGaZnO₄ over amorphous SiO₂. Added atoms follow the last. A change is an atom's binding energy with the defect, less its own in the clean stack. Places in Å count from the defect's centre, with z across the layers. A size check is what a cell of twice the area, relaxed again, would add to a line's initial-state part, going by the potential at that atom in our DFT code's HSE06. The values don't include it.", "mean_lines_of_the_clean_stack": [{"line": "O 1s", "layer": "amorphous InGaZnO₄", "inner_atoms": 46, "of_which_a_hole_counts_in_the_mean": 3, "shift_eV": "the zero", "O 1s binding energy from the valence edge of amorphous InGaZnO₄, eV": {"HSE06": 527.93, "r²SCAN": 528.75, "PBEsol": 529.07}, "standard_deviation_of_their_initial_state_shifts_in_PBEsol_eV": 0.33, "slope_of_the_layer's_initial_state_shifts_along_z_in_PBEsol_eV_per_nm": -0.07, "part of the line that is screening by the other layers, in the continuum model, eV": 0.04}, {"line": "Si 2p", "layer": "amorphous SiO₂", "inner_atoms": 18, "of_which_a_hole_counts_in_the_mean": 3, "shift_eV": "the zero", "Si 2p binding energy from the valence edge of amorphous InGaZnO₄, eV": {"HSE06": 100.71, "r²SCAN": 101.47, "PBEsol": 101.47}, "standard_deviation_of_their_initial_state_shifts_in_PBEsol_eV": 0.28, "slope_of_the_layer's_initial_state_shifts_along_z_in_PBEsol_eV_per_nm": -0.48, "part of the line that is screening by the other layers, in the continuum model, eV": -0.09}, {"line": "O 1s", "layer": "amorphous SiO₂", "inner_atoms": 34, "of_which_a_hole_counts_in_the_mean": 3, "shift_eV": {"HSE06": 1.82, "r²SCAN": 1.83, "PBEsol": 1.73}, "O 1s binding energy from the valence edge of amorphous InGaZnO₄, eV": {"HSE06": 529.75, "r²SCAN": 530.58, "PBEsol": 530.8}, "standard_deviation_of_their_initial_state_shifts_in_PBEsol_eV": 0.21, "slope_of_the_layer's_initial_state_shifts_along_z_in_PBEsol_eV_per_nm": -0.48, "part of the line that is screening by the other layers, in the continuum model, eV": -0.09}], "the_same_atoms_in_the_clean_stack": [{"atom": "Si152", "place": "5.7 Å into the amorphous SiO₂ from interface 1", "bonds_angstrom": {"O130": 1.609, "O95": 1.626, "O213": 1.627, "O220": 1.629}, "iao_charge": 1.85, "Si 2p shift, eV": {"HSE06": 0.25, "r²SCAN": 0.25, "PBEsol": 0.24}, "parts_of_PBEsol's_shift_eV": {"initial_state": 0.24, "final_state": 0.0}}, {"atom": "Si170", "place": "5.2 Å into the amorphous SiO₂ from interface 1", "bonds_angstrom": {"O130": 1.604, "O194": 1.604, "O97": 1.61, "O118": 1.615}, "iao_charge": 1.85, "Si 2p shift, eV": {"HSE06": 0.01, "r²SCAN": 0.01, "PBEsol": 0.0}, "parts_of_PBEsol's_shift_eV": {"initial_state": -0.01, "final_state": 0.01}}, {"atom": "O91", "place": "6.1 Å into the amorphous SiO₂ from interface 2", "bonds_angstrom": {"Si169": 1.602, "Si172": 1.628}, "bond_angles_degrees": [128], "iao_charge": -0.94, "O 1s shift, eV": {"HSE06": 1.41, "r²SCAN": 1.42, "PBEsol": 1.33}, "parts_of_PBEsol's_shift_eV": {"initial_state": -0.54, "final_state": 1.87}}], "with_the_defect": [{"charge": "+2", "net_spin_moment_mu_B": 0, "Fermi levels at which our DFT code's HSE06 has it lowest of the charges that stayed at the defect, in eV over the valence edge of amorphous InGaZnO₄ where that layer comes nearest, in a gap of 2.62 eV": [0.0, 1.64], "place": "5.7 Å into the amorphous SiO₂ from interface 1", "new_bonds_angstrom": {"In36–O192": 2.28, "O91–Si170": 1.79, "Si152–O237": 1.78}, "broken_bonds_angstrom": {"In34–O192": 3.14}, "atoms_with_a_hole": [{"atom": "Si152", "which": "2.8 Å from the defect's centre", "place": "5.4 Å into the amorphous SiO₂ from interface 1", "bonds_angstrom": {"O220": 1.585, "O213": 1.597, "O95": 1.636, "O237": 1.783}, "iao_charge": 1.86, "Si 2p shift, eV": {"HSE06": 2.51, "r²SCAN": 2.43, "PBEsol": 2.33}, "parts_of_PBEsol's_shift_eV": {"initial_state": 2.46, "final_state": -0.13}, "change_eV": {"HSE06": 2.26, "r²SCAN": 2.18, "PBEsol": 2.08}, "parts_of_PBEsol's_change_eV": {"initial_state": 2.21, "final_state": -0.13}, "size_check_eV": 0.1}, {"atom": "Si170", "which": "1.9 Å from the defect's centre", "place": "5.1 Å into the amorphous SiO₂ from interface 1", "bonds_angstrom": {"O118": 1.572, "O194": 1.584, "O97": 1.634, "O91": 1.785}, "iao_charge": 1.85, "Si 2p shift, eV": {"HSE06": 2.32, "r²SCAN": 2.25, "PBEsol": 2.12}, "parts_of_PBEsol's_shift_eV": {"initial_state": 2.23, "final_state": -0.11}, "change_eV": {"HSE06": 2.31, "r²SCAN": 2.24, "PBEsol": 2.12}, "parts_of_PBEsol's_change_eV": {"initial_state": 2.25, "final_state": -0.13}, "size_check_eV": 0.06}, {"atom": "O91", "which": "2.0 Å from the defect's centre", "place": "5.9 Å into the amorphous SiO₂ from interface 1", "bonds_angstrom": {"Si172": 1.766, "Si169": 1.781, "Si170": 1.785}, "bond_angles_degrees": [88, 118, 132], "iao_charge": -0.85, "O 1s shift, eV": {"HSE06": 5.05, "r²SCAN": 5.0, "PBEsol": 4.74}, "parts_of_PBEsol's_shift_eV": {"initial_state": 3.25, "final_state": 1.49}, "change_eV": {"HSE06": 3.64, "r²SCAN": 3.58, "PBEsol": 3.41}, "parts_of_PBEsol's_change_eV": {"initial_state": 3.79, "final_state": -0.38}, "size_check_eV": 0.04}], "near_atoms_angstrom": {"Si170": [1.64, 0.68, -0.64], "O194": [1.77, -0.6, 0.28], "O91": [0.56, 1.89, 0.12], "O118": [1.16, 0.33, -2.09], "O213": [-2.4, -0.62, 0.54], "O203": [-1.96, 1.66, -0.63], "O95": [-1.39, -1.43, -1.8], "Si152": [-2.04, -1.88, -0.37], "Si167": [-2.65, 0.98, 0.74], "Si172": [-0.82, 2.8, -0.49], "Si145": [2.39, -2.1, 0.44], "O229": [-1.91, 1.86, 1.92], "O220": [-1.33, -3.04, 0.44], "O97": [2.85, 1.74, -0.35], "O235": [1.23, -3.0, 1.07], "Si169": [2.03, 2.81, 0.57], "Si151": [1.23, 0.43, -3.73]}, "PBEsol's initial-state changes of the near atoms' lines, with no hole, eV": {"Si170 2p": 2.25, "O194 1s": 1.99, "O91 1s": 3.79, "O118 1s": 1.55, "O213 1s": 1.92, "O203 1s": 1.67, "O95 1s": 1.77, "Si152 2p": 2.21, "Si167 2p": 1.57, "Si172 2p": 2.06, "Si145 2p": 1.51, "O229 1s": 1.4, "O220 1s": 1.73, "O97 1s": 1.66, "O235 1s": 1.14, "Si169 2p": 2.13, "Si151 2p": 0.86}}, {"charge": "0", "net_spin_moment_mu_B": 0, "Fermi levels at which our DFT code's HSE06 has it lowest of the charges that stayed at the defect, in eV over the valence edge of amorphous InGaZnO₄ where that layer comes nearest, in a gap of 2.62 eV": [1.65, 2.62], "place": "5.7 Å into the amorphous SiO₂ from interface 1", "new_bonds_angstrom": {"Si152–Si170": 2.37}, "atoms_with_a_hole": [{"atom": "Si152", "which": "1.4 Å from the defect's centre", "place": "5.6 Å into the amorphous SiO₂ from interface 1", "bonds_angstrom": {"O95": 1.634, "O213": 1.644, "O220": 1.645, "Si170": 2.369}, "iao_charge": 1.41, "Si 2p shift, eV": {"HSE06": -0.38, "r²SCAN": -0.43, "PBEsol": -0.35}, "parts_of_PBEsol's_shift_eV": {"initial_state": 0.05, "final_state": -0.4}, "change_eV": {"HSE06": -0.63, "r²SCAN": -0.68, "PBEsol": -0.59}, "parts_of_PBEsol's_change_eV": {"initial_state": -0.19, "final_state": -0.4}, "size_check_eV": -0.02}, {"atom": "Si170", "which": "1.2 Å from the defect's centre", "place": "5.2 Å into the amorphous SiO₂ from interface 1", "bonds_angstrom": {"O97": 1.619, "O194": 1.621, "O118": 1.631, "Si152": 2.369}, "iao_charge": 1.4, "Si 2p shift, eV": {"HSE06": -0.65, "r²SCAN": -0.7, "PBEsol": -0.61}, "parts_of_PBEsol's_shift_eV": {"initial_state": -0.22, "final_state": -0.39}, "change_eV": {"HSE06": -0.66, "r²SCAN": -0.71, "PBEsol": -0.61}, "parts_of_PBEsol's_change_eV": {"initial_state": -0.21, "final_state": -0.4}, "size_check_eV": 0.01}, {"atom": "O91", "which": "3.5 Å from the defect's centre", "place": "5.9 Å into the amorphous SiO₂ from interface 2", "bonds_angstrom": {"Si169": 1.603, "Si172": 1.635}, "bond_angles_degrees": [123], "iao_charge": -0.95, "O 1s shift, eV": {"HSE06": 1.37, "r²SCAN": 1.37, "PBEsol": 1.28}, "parts_of_PBEsol's_shift_eV": {"initial_state": -0.54, "final_state": 1.82}, "change_eV": {"HSE06": -0.04, "r²SCAN": -0.05, "PBEsol": -0.05}, "parts_of_PBEsol's_change_eV": {"initial_state": 0.0, "final_state": -0.05}, "size_check_eV": 0.01}], "near_atoms_angstrom": {"Si170": [1.04, 0.17, -0.54], "Si152": [-1.02, -0.92, -0.13], "O213": [-2.07, -0.01, 0.75], "O97": [1.35, 1.74, -0.25], "O194": [2.17, -0.56, 0.36], "O118": [1.26, -0.14, -2.13], "O220": [-0.75, -2.34, 0.66], "O95": [-1.59, -1.32, -1.61], "O203": [-2.1, 2.28, -0.46], "Si167": [-2.67, 1.49, 0.88], "Si169": [1.37, 3.0, 0.77], "Si145": [2.67, -2.08, 0.44], "O91": [-0.18, 3.33, 1.03], "O235": [1.7, -2.98, 1.36], "Si171": [0.26, -3.59, 0.91], "Si172": [-1.25, 3.65, -0.16], "O182": [2.55, -2.69, -1.07]}, "PBEsol's initial-state changes of the near atoms' lines, with no hole, eV": {"Si170 2p": -0.21, "Si152 2p": -0.19, "O213 1s": 0.14, "O97 1s": 0.01, "O194 1s": 0.08, "O118 1s": -0.02, "O220 1s": 0.04, "O95 1s": 0.0, "O203 1s": 0.04, "Si167 2p": 0.06, "Si169 2p": 0.02, "Si145 2p": -0.01, "O91 1s": 0.0, "O235 1s": -0.08, "Si171 2p": -0.07, "Si172 2p": -0.02, "O182 1s": 0.02}}], "agreement_of_the_functionals_on_the_changes": {"margin": 0.1, "all methods": {"on_each_atom's_sign": {"agree": 5, "disagree": 0, "too_close_to_tell": 1}, "on_each_pair's_order": {"agree": 13, "disagree": 0, "too_close_to_tell": 2}}, "r²SCAN against HSE06": {"on_each_atom's_sign": {"agree": 5, "disagree": 0, "too_close_to_tell": 1}, "on_each_pair's_order": {"agree": 13, "disagree": 0, "too_close_to_tell": 2}, "mean_difference": -0.0533, "mean_absolute_difference_as_percent_of_the_mean_size": 3.4, "mean_absolute_difference_in_changes_between_atoms_as_percent_of_their_mean_size": 1.3}, "PBEsol against HSE06": {"on_each_atom's_sign": {"agree": 5, "disagree": 0, "too_close_to_tell": 1}, "on_each_pair's_order": {"agree": 13, "disagree": 0, "too_close_to_tell": 2}, "mean_difference": -0.0867, "mean_absolute_difference_as_percent_of_the_mean_size": 7.3, "mean_absolute_difference_in_changes_between_atoms_as_percent_of_their_mean_size": 6.9}}, "median minutes for one hole on 32 CPUs, with each functional starting from the last one's orbitals": {"PBEsol": 5.7, "r²SCAN": 6.1, "HSE06": 66.4}, "run_times": ["single points of the ground state in VASP, in PBEsol, then r²SCAN, then HSE06, 3 runs (244 to 245 atoms): 4,567 to 5,580 s each on 32 vCPUs (AMD EPYC, Intel Xeon).", "single points with a core hole in VASP, in PBEsol, then r²SCAN, then HSE06, 18 runs (244 to 245 atoms): 3,062 to 5,832 s each on 32 vCPUs (AMD EPYC, Intel Xeon).", "single points with a core hole and no empty bands in VASP, from PBEsol's ground state, in PBEsol (244 atoms): 502 s on 32 vCPUs (AMD EPYC)."]}